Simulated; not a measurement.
{"material": "amorphous Hf₅₆Al₃₅La₉ oxide", "family": "amorphous high-κ oxides", "design": {"base": "Hf", "second": "Al", "second_percent": 35, "third": "La", "third_percent": 9, "fourth": null, "fourth_percent": 0, "nitrogen": 0}, "nominal_atomic_percent": {"Al": 12.59, "Hf": 20.14, "La": 3.24, "O": 64.03}, "method": "One cell of this glass, which learned potentials quenched from the melt and DFT then relaxed. One cell's values scatter about the glass's. Springs kept the hot anions from pairing. So fast a quench leaves more disorder than a real glass has, and the composition may really crystallise or unmix. VASP then calculated the cells in r²SCAN+rVV10 at one k-point, without spin. A cell counts as relaxed if no force is over 0.15 eV/Å. A learned potential proposes how the ions follow a strain or a field, and directions in which it slides are pinned. That can leave one cell's modulus a fifth too high. The moduli are Voigt's averages, an upper bound. Neighbours are counted within 1.32 times the cation's usual distance to its three nearest anions, and their means are over the cations. The mean bond length averages each kind of bond's median. The formation energy is from the elements' crystals and molecules, whose runs had their own cutoff and k-meshes, with no correction. The electrons' responses are plain r²SCAN's. The spectrum is of independent electrons on a finer mesh, with the empty bands raised by HSE06's shift. Tauc's line is fitted where α is 30,000 to 200,000 per cm, and no gap is given where it ends well below the cells' lowest transitions. The index is at 633 nm, from ε∞ in a finite field, with that spectrum's dispersion.", "check_against_measurements": {"summary": "Against measurements on dense films and bulk glasses of oxides and oxynitrides, this method's mean error, and its root-mean-square error in a change, were: density 1% low and 5% (45 cases); Young's modulus 18% low and 21% (29 cases); index 1% high and 3% (34 cases); dielectric constant κ 3% low and 37% (76 cases); Tauc gap 13% low and 23% (31 cases, and 1 with no value). Over amorphous materials of all sorts, they were 1% high and 2% for 50 bond lengths, and 1% high and 13% for 53 coordination numbers. No formation energy or thermal conductivity was compared.", "properties": {"density": {"bar": "met", "least_change_taken_as_resolved": "12%"}, "Young's modulus": {"bar": "missed, with an error in a change of 21% (23% among films), against a bar of 11% and 64% for predicting no change", "least_change_taken_as_resolved": "26%"}, "refractive index": {"bar": "missed, with an error in a change of 4.1% among films, against a bar of 3.5% and 19% for predicting no change", "least_change_taken_as_resolved": "7%"}, "dielectric constant κ": {"bar": "missed, with an error in a change of 37% (45% among films), against a bar of 15% and 90% for predicting no change", "least_change_taken_as_resolved": "57%"}, "Tauc gap": {"bar": "missed, with an error in a change of 23%, against a bar of 9% and 39% for predicting no change", "least_change_taken_as_resolved": "26%"}, "mean bond length": {"bar": "missed, with an error in a change of 2.7% among films, against a bar of 2% and 22% for predicting no change", "least_change_taken_as_resolved": "4%"}, "mean coordination number": {"bar": "missed, with an error in a change of 13% (15% among films), against a bar of 10% and 69% for predicting no change", "least_change_taken_as_resolved": "17%"}}}, "atoms_in_the_cell": {"Al": 13, "Hf": 21, "La": 3, "O": 66}, "density_g_per_cm3": 7.305, "youngs_modulus_gpa": 156.604, "mean_coordination": 5.757, "mean_bond_length_angstrom": 2.053, "formation_energy_ev_per_atom": -3.586, "bulk_modulus_gpa": 136.0, "shear_modulus_gpa": 59.86, "failures": [], "structure_from_the_learned_potential": {"cubic_cell_side_angstrom": 10.844, "positions_angstrom": {"Al": [[5.926, 3.445, 1.587], [5.148, 6.433, 3.609], [9.372, 7.745, 6.654], [7.544, 6.223, 2.114], [4.55, 0.222, 0.484], [2.393, 0.87, 2.299], [10.1, 6.387, 1.337], [9.511, 9.392, 8.849], [6.891, 8.383, 7.501], [7.454, 8.319, 4.691], [1.477, 8.632, 7.068], [4.988, 5.775, 8.395], [10.14, 0.009, 0.59]], "Hf": [[2.476, 3.295, 0.467], [2.007, 4.027, 7.57], [4.193, 8.785, 8.712], [5.932, 0.378, 3.257], [3.264, 6.455, 5.728], [2.392, 7.111, 2.38], [3.302, 9.575, 4.873], [0.964, 1.133, 5.769], [7.638, 8.993, 1.363], [3.925, 1.536, 8.333], [7.107, 3.877, 9.185], [1.78, 6.804, 10.09], [1.951, 10.07, 10.459], [7.071, 5.143, 6.032], [7.127, 0.656, 6.622], [10.029, 5.327, 8.599], [9.341, 3.181, 0.843], [7.134, 0.298, 9.824], [9.086, 2.24, 4.512], [9.627, 1.931, 8.353], [4.846, 5.981, 0.571]], "La": [[3.662, 3.186, 4.388], [10.815, 5.272, 4.764], [10.687, 9.45, 3.584]], "O": [[6.363, 10.718, 0.974], [2.836, 1.124, 0.223], [7.003, 9.445, 3.299], [5.575, 2.375, 2.896], [6.936, 6.866, 3.692], [8.119, 5.052, 7.875], [2.095, 4.64, 5.642], [10.609, 8.761, 7.507], [3.045, 10.673, 8.586], [10.145, 0.464, 4.806], [2.542, 2.667, 2.374], [0.154, 2.897, 4.929], [3.917, 6.899, 9.739], [10.844, 3.637, 7.777], [0.347, 1.023, 7.677], [8.461, 8.051, 8.226], [1.226, 5.664, 8.571], [2.187, 8.807, 3.37], [3.196, 5.725, 3.691], [9.262, 10.168, 1.905], [4.405, 7.229, 2.066], [0.487, 3.431, 0.488], [1.469, 7.3, 5.753], [7.342, 1.958, 8.667], [10.538, 6.41, 10.461], [7.289, 1.133, 4.657], [6.089, 9.784, 8.579], [0.952, 0.059, 1.428], [5.211, 1.167, 9.939], [8.61, 10.825, 8.192], [6.691, 7.23, 0.853], [0.488, 6.377, 2.597], [9.152, 3.75, 9.637], [9.265, 8.25, 4.939], [5.342, 1.384, 7.004], [5.511, 7.375, 7.866], [1.708, 8.248, 0.697], [4.467, 3.899, 0.688], [8.424, 4.249, 4.869], [10.066, 6.144, 6.743], [3.973, 9.52, 10.647], [1.989, 8.473, 8.917], [3.378, 8.546, 6.808], [8.903, 5.084, 1.608], [7.45, 7.101, 6.168], [1.579, 10.009, 5.931], [2.691, 2.252, 6.645], [9.147, 2.268, 2.539], [4.801, 10.828, 4.776], [6.061, 5.118, 2.203], [7.052, 9.509, 6.093], [4.45, 7.795, 4.66], [8.673, 2.074, 6.589], [5.239, 5.214, 5.046], [4.07, 0.148, 2.202], [9.287, 1.319, 10.566], [8.32, 9.546, 10.378], [7.199, 3.189, 0.407], [5.832, 4.336, 7.555], [5.958, 5.38, 9.84], [2.212, 0.687, 4.082], [2.945, 3.184, 9.198], [3.518, 5.503, 7.495], [2.588, 5.587, 0.699], [8.955, 7.541, 2.001], [10.808, 10.006, 9.993]]}}, "structure_relaxed_by_dft": {"cubic_cell_side_angstrom": 10.819, "positions_angstrom": {"Al": [[5.907, 3.431, 1.588], [5.126, 6.414, 3.595], [9.344, 7.713, 6.632], [7.526, 6.203, 2.119], [4.536, 0.229, 0.483], [2.38, 0.878, 2.293], [10.071, 6.372, 1.333], [9.486, 9.357, 8.832], [6.874, 8.359, 7.488], [7.432, 8.29, 4.678], [1.468, 8.602, 7.045], [4.98, 5.76, 8.385], [10.116, 0.007, 0.593]], "Hf": [[2.472, 3.303, 0.459], [1.996, 4.025, 7.562], [4.187, 8.77, 8.684], [5.927, 0.372, 3.253], [3.278, 6.439, 5.727], [2.39, 7.112, 2.362], [3.292, 9.55, 4.858], [0.966, 1.132, 5.769], [7.606, 8.967, 1.353], [3.925, 1.547, 8.298], [7.075, 3.85, 9.164], [1.774, 6.788, 10.055], [1.943, 10.05, 10.424], [7.062, 5.117, 6.021], [7.129, 0.653, 6.617], [9.991, 5.326, 8.584], [9.314, 3.17, 0.838], [7.124, 0.308, 9.812], [9.069, 2.235, 4.504], [9.614, 1.934, 8.343], [4.842, 5.978, 0.569]], "La": [[3.643, 3.158, 4.386], [10.81, 5.269, 4.749], [10.656, 9.434, 3.579]], "O": [[6.344, 10.7, 0.977], [2.825, 1.131, 0.227], [6.986, 9.418, 3.298], [5.567, 2.374, 2.909], [6.912, 6.845, 3.685], [8.092, 5.019, 7.84], [2.106, 4.639, 5.636], [10.579, 8.735, 7.482], [3.058, 10.653, 8.553], [10.114, 0.459, 4.818], [2.53, 2.675, 2.366], [0.165, 2.892, 4.928], [3.906, 6.889, 9.713], [10.819, 3.63, 7.79], [0.364, 1.017, 7.684], [8.441, 8.006, 8.216], [1.207, 5.678, 8.521], [2.175, 8.812, 3.348], [3.199, 5.723, 3.672], [9.228, 10.138, 1.893], [4.401, 7.234, 2.062], [0.477, 3.447, 0.473], [1.467, 7.279, 5.725], [7.33, 1.94, 8.624], [10.509, 6.405, 10.436], [7.28, 1.131, 4.644], [6.082, 9.76, 8.547], [0.944, 0.065, 1.424], [5.201, 1.179, 9.918], [8.594, 10.791, 8.172], [6.675, 7.196, 0.841], [0.486, 6.374, 2.588], [9.111, 3.757, 9.624], [9.249, 8.202, 4.914], [5.343, 1.397, 6.977], [5.494, 7.35, 7.834], [1.711, 8.232, 0.686], [4.457, 3.891, 0.688], [8.408, 4.235, 4.834], [10.036, 6.115, 6.718], [3.963, 9.502, 10.617], [1.981, 8.462, 8.886], [3.367, 8.51, 6.789], [8.88, 5.063, 1.613], [7.433, 7.073, 6.155], [1.573, 9.987, 5.917], [2.685, 2.252, 6.629], [9.155, 2.225, 2.522], [4.785, 10.815, 4.767], [6.041, 5.104, 2.205], [7.059, 9.48, 6.078], [4.452, 7.79, 4.644], [8.671, 2.071, 6.576], [5.214, 5.211, 5.055], [4.055, 0.158, 2.2], [9.259, 1.311, 10.533], [8.289, 9.511, 10.346], [7.176, 3.146, 0.409], [5.802, 4.308, 7.547], [5.949, 5.366, 9.822], [2.205, 0.709, 4.081], [2.94, 3.18, 9.181], [3.506, 5.488, 7.503], [2.58, 5.578, 0.697], [8.925, 7.522, 1.996], [10.773, 9.967, 9.977]]}}, "run_times": ["melt and quench on the learned potential PET-MAD-S 1.6 (with VASP's single points, to correct its pressure), 6 runs (100 to 103 atoms): 4,458 to 4,874 s each on 4 vCPUs (Intel Xeon).", "r²SCAN+rVV10 relaxation in VASP, 6 runs (100 to 103 atoms): 289 to 1,548 s each on 16 vCPUs (AMD EPYC, Intel Xeon).", "r²SCAN response to a field in VASP, 4 runs (100 to 103 atoms): 1,032 to 1,963 s each on 16 vCPUs (AMD EPYC, Intel Xeon).", "r²SCAN+rVV10 force constants in VASP, 4 runs (100 to 103 atoms): 885 to 1,103 s each on 16 vCPUs (AMD EPYC, Intel Xeon).", "r²SCAN+rVV10 elastic constants in VASP, 6 runs (100 to 103 atoms): 1,035 to 1,736 s each on 16 vCPUs (AMD EPYC, Intel Xeon).", "HSE06 levels in VASP, 4 runs (100 to 103 atoms): 265 to 372 s each on 16 vCPUs (AMD EPYC, Intel Xeon).", "r²SCAN optical spectrum in VASP, 4 runs (100 to 103 atoms): 688 to 1,222 s each on 16 vCPUs (AMD EPYC, Intel Xeon)."]}